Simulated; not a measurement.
{"formula": "Rb4NaCe3Te8", "space_group": "R-3m", "property": "relaxed structure and formation energy", "method": {"name": "r²SCAN+rVV10", "program": "dft", "known_error": "On compounds with a large volume per atom in our tests, it missed measured formation enthalpies by 0.06 eV per atom and volumes by 1.7% on average. Its competing phases and elements may have used any of our builds. Put on one zero, their energies agreed within 0.13 meV per atom in nine of ten, but about one magnetic run in fifty ended in another state."}, "notes": ["A learned potential took the relaxation's first steps, and DFT finished it. No distortion of lower symmetry was looked for, except any that an order of spins or orbitals brings, so the crystal may be unstable against one.", "The values with spin–orbit coupling rest on a further run, with no atom moved and the spins started along c. All the others leave it out.", "The hull is built from a list of measured and predicted phases of these elements, in the same method. Most of those were relaxed by a learned potential and then loosely by DFT, which in a few left the potential's cell as it was.", "The states at the Fermi level are averaged over about 0.1 eV.", "A label such as Rb1 counts that element's sites, in the structure's order.", "The formation energy is relative to bcc Rb, bcc Na, fcc Ce and trigonal Te.", "Our list of phases has no other structure of this formula, so none was compared.", "r²SCAN leaves the 4f electron of trivalent Ce at the Fermi level, which can make an insulator a metal. A partly filled 4f shell has several states in r²SCAN, and a calculation can end in one that is up to 0.1 eV per atom above the lowest.", "r²SCAN+rVV10 can give a metal moments that are too large, or that the real one lacks, and can choose the wrong order.", "The moment on Ce is the spin alone, without the orbital moment, which opposes the spin and is usually larger."], "values": {"formation_energy_eV_per_atom": -1.434, "energy_above_hull_meV_per_atom": 54, "cohesive_energy_eV_per_atom": 3.78, "band_gap_eV": 0.0, "states_at_fermi_level_per_eV_per_atom": 0.7, "unenhanced_sommerfeld_coefficient_mJ_per_K2_per_mol_of_atoms": 1.65, "density_g_per_cm3": 4.86, "volume_Å3_per_atom": 38.56, "magnetic_order": "antiferromagnetic", "kind_of_order_is_decided_in_this_method": true, "net_moment_μB_per_formula_unit": 0.0, "formation_energy_with_spin_orbit_eV_per_atom": -1.436, "band_gap_with_spin_orbit_eV": 0.0, "states_at_fermi_level_with_spin_orbit_per_eV_per_atom": 0.7, "dimensions_of_bonding": 3, "is_polar": false, "nearest_neighbours_Å": {"Ce–Te": 3.11, "Na–Te": 3.24, "Rb–Te": 3.58}, "neighbours": {"Rb1": "6 Te at 3.58 Å [RbTe₆ octahedron, angles 77 to 103°]", "Rb2": "6 Te (2 at 3.63 and 4 at 3.69 Å) [RbTe₆ octahedron, angles 78 to 102°]", "Na": "6 Te at 3.24 Å [NaTe₆ octahedron, angles 85 to 95°]", "Ce": "6 Te (4 at 3.11 and 2 at 3.17 Å) [CeTe₆ octahedron, angles 85 to 95°]", "Te1": "3 Ce at 3.17 Å and 3 Rb at 3.63 Å", "Te2": "2 Ce at 3.11 Å, 1 Na at 3.24 Å and 3 Rb (1 at 3.58 and 2 at 3.69 Å)"}, "lowest_mixture_of_other_formulas": [{"formula": "RbCeTe2", "space_group": "R-3m", "share_of_atoms": 0.75, "formation_energy_eV_per_atom": -1.664, "structure_is_from": "the Materials Project"}, {"formula": "Rb2Te3", "space_group": "Pnma", "share_of_atoms": 0.156, "formation_energy_eV_per_atom": -0.872, "structure_is_from": "the Materials Project"}, {"formula": "Na2Te", "space_group": "Fm-3m", "share_of_atoms": 0.094, "formation_energy_eV_per_atom": -1.104, "structure_is_from": "the Materials Project"}], "energy_above_that_mixture_meV_per_atom": 54}, "structure": {"cell": {"a": 9.237, "c": 25.046}, "sites": [["Rb", "3a", 0, 0, 0], ["Rb", "9e", 0.5, 0, 0], ["Na", "3b", 0, 0, 0.5], ["Ce", "9d", 0.5, 0, 0.5], ["Te", "6c", 0, 0, 0.2351], ["Te", "18h", 0.1606, 0.8394, 0.0995]], "relaxed_in": "r²SCAN+rVV10", "before_relaxation": {"source": "a calculated one from the Alexandria database", "space_group": "R-3m", "cell": {"a": 9.354, "c": 25.32}, "sites": [["Rb", "3a", 0, 0, 0], ["Rb", "9e", 0.5, 0, 0], ["Na", "3b", 0, 0, 0.5], ["Ce", "9d", 0.5, 0, 0.5], ["Te", "6c", 0, 0, 0.2339], ["Te", "18h", 0.159, 0.841, 0.1005]]}}, "notes_on_the_results": {"notes": ["Through its 6 Te, Na shares edges with 6 Ce. Through its 6 Te, Ce shares edges with 2 Na and 4 Ce. That count leaves out Rb.", "In its magnetic order, a distortion shifts atoms by up to 0.03 Å, which is averaged out in the structure that is given. Before that averaging, 1/3 of Ce has 6 Te (4 at 3.08 and 2 at 3.15 Å) and 2/3 has 6 Te (2 at 3.12, 2 at 3.14 and 2 at 3.18 Å).", "Any gap is under 0.05 eV. Its Fermi level lies less than 0.1 eV below a gap of about 0.3 eV, with 2 holes between them for every 32 atoms."]}, "run_times": {"relaxation_and_ground_state": ["The learned potential PET-MAD, first guess at the structure, which DFT may not use (16 atoms): 8 s on 4 vCPUs (AMD EPYC).", "r²SCAN+rVV10 single point, 2 runs (16 atoms): 29 s (4×4×4 k-mesh, light settings) and 35 s (16 k-points, spin-polarised) on 4 vCPUs (Intel Xeon).", "r²SCAN+rVV10 single point, 2 runs (32 atoms, 32 k-points, spin-polarised, light settings): 59 to 99 s each on 16 vCPUs (Intel Xeon).", "r²SCAN+rVV10 relaxation, 2 runs (16 atoms, spin-polarised): 4.3 min (4×4×4 k-mesh, 5 steps) and 9.3 min (432 k-points, 2 steps) on 16 vCPUs (Intel Xeon).", "r²SCAN+rVV10 single point, 3 runs (spin-polarised, light settings): from 46 s (16 atoms, 4×4×4 k-mesh) to 32 min (32 atoms, 32 k-points) on 16 vCPUs (Intel Xeon), summing to 35 min.", "r²SCAN+rVV10 relaxation, 2 runs (32 atoms, spin-polarised): 3.8 min (168 k-points, 2 steps) and 5.4 min (36 k-points, 5 steps) on 16 vCPUs.", "r²SCAN+rVV10 single point with band energies (32 atoms, 168 k-points, bands at 91 k-points, spin-polarised): 6.9 min on 16 vCPUs (Intel Xeon).", "r²SCAN+rVV10 single point with density of states (32 atoms, 18 k-points, 144-point k-mesh for the density of states, spin-polarised): 2.9 min on 16 vCPUs (Intel Xeon).", "r²SCAN+rVV10+SOC single point with density of states (32 atoms, 18 k-points, 144-point k-mesh for the density of states): 6.2 min on 16 vCPUs (Intel Xeon).", "Together these used 21 vCPU-hours."]}}